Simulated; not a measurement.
{"formula": "Pb3(PO4)2", "space_group": "C2/c", "property": "lattice thermal conductivity", "of": {"temperature_K": 300}, "method": {"name": "the phonons' Boltzmann equation with three-phonon, four-phonon and isotope scattering, and wave-like tunnelling between branches, on forces from r²SCAN+rVV10", "program": "The DFT code, phono3py 4.13 and FourPhonon 1.3, with our own scripts for the force constants", "known_error": "In our tests near 300 K, some in PBEsol, crystals that were too anharmonic for this method or had imaginary modes came out at 0.3 to 4 times the measured value."}, "notes": ["An element's sites are numbered in the order in which the structure lists them.", "Wavevectors q are in the reciprocal axes of the conventional cell.", "The vibrations are calculated without spin–orbit coupling, which can shift them with such heavy atoms.", "The remaining notes are on the crystal's structure and ground state.", "The gap in r²SCAN+rVV10 is typically 20 to 30% too narrow, by our tests.", "With spin–orbit coupling a gap in r²SCAN+rVV10 is usually too narrow, so it needn't be nearer the real one than the gap without."], "caution": "Some of these results are doubtful; see the notes after them.", "values": {"conductivity_W_per_m_K": null}, "structure": {"cell": {"a": 13.748, "b": 5.689, "c": 9.337, "beta": 102.5}, "sites": [["Pb", "4e", 0, 0.2124, 0.25], ["Pb", "8f", 0.1839, 0.3089, 0.6498], ["P", "8f", 0.103, 0.2486, 0.9473], ["O", "8f", 0.011, 0.2288, 0.5814], ["O", "8f", 0.1351, 0.4699, 0.8713], ["O", "8f", 0.1447, 0.2767, 0.1148], ["O", "8f", 0.1465, 0.0289, 0.8876]], "relaxed_in": "r²SCAN+rVV10", "starting_structure": "a measured one from the Crystallography Open Database"}, "ground_state": {"method": "r²SCAN+rVV10", "program": "dft", "energy_above_hull_meV_per_atom": 0, "magnetic_order": "none"}, "notes_on_the_results": {"notes": ["The conductivity isn't settled, since the calculation gives its phonons a mean width of 10.8% of their frequencies, which is too wide for the method, whose limit is 8%. That width may be the method's error, since the crystal has stiff bonds, with phonons up to 1105 cm⁻¹, and where such bonds swing, as in a molecular ion, this method can overstate four-phonon scattering. Without four-phonon scattering, whose calculated rates are unsure once they are so high, the mean width would be 6.6%. The fitted force constants give no imaginary phonon.", "Much of the heat would pass by tunnelling between modes, which this method overestimates in a crystal of weakly bound layers, chains or molecules. The solution itself came to 0.68 W/(m K), as a mean over directions. That and the figures below may be far off, and count as no values. In our tests, crystals that were too anharmonic mostly came out at 0.4 to 0.9 times their measured conductivities, but CuI at 4 times. The force constants were fitted to the forces in 70 randomly displaced supercells, with Born charges found by perturbation theory with r²SCAN.", "By direction, the solution came to 0.72 W/(m K) along a, 0.58 along b and 0.73 along c. The lowest isn't settled, since much of it is tunnelling between modes, which this method overestimates across weakly bound layers or chains.", "The heat capacity is 2.19 MJ/(m³ K). In displacements as large as classical thermal motion's, the cubic forces are 13% of the harmonic ones. The strongest bonds set that figure, which says little of a loosely held atom. Over all the modes, most of which carry little heat, the phonons' widths are on average 10.8% of their frequencies, and would be 6.6% without four-phonon scattering. Four-phonon collisions make 30% of the scattering of those that carry the heat.", "Half of the heat is carried by phonons below 48 cm⁻¹, and nine tenths below 430, in a spectrum that reaches 1105 and whose widest gap runs from 590 to 921. Half is carried by free paths of over 0.99 nm, in modes that hold 3.3% of the heat capacity. Half is carried by phonons that are faster than 1.2 km/s, and half by those that live longer than 1.3 ps. These medians follow whichever modes still carry the heat, so more scattering can raise them.", "By frequency, in steps of 100 cm⁻¹ from zero, the shares of the heat are 70, 10, 5, 2, 5 and 6%, with 3% above 600. By branch, counted from the lowest at each wavevector, the first 6 carry 17, 20, 8, 1, 3 and 2%, and the other 72 together 50%.", "These are the 8 modes with the largest shares of the heat on this mesh of 210 wavevectors, each with its number of equivalent wavevectors, its frequency, speed and lifetime, and their joint share: branch 2 at q = (1/3, 0, 0), ×2, 17 cm⁻¹, 1.9 km/s, 11 ps, 3.3%; branch 2 at q = (0, 0, 1/5), ×2, 15 cm⁻¹, 2.2 km/s, 9.2 ps, 3.1%; branch 1 at q = (1/3, 0, 0), ×2, 15 cm⁻¹, 1.8 km/s, 12 ps, 3.1%; branch 1 at q = (0, 0, 1/5), ×2, 13 cm⁻¹, 1.8 km/s, 13 ps, 2.9%; branch 2 at q = (0, 1/7, 0), ×2, 17 cm⁻¹, 2.0 km/s, 8.1 ps, 2.7%; branch 2 at q = (0, 1/7, 1/5), ×4, 23 cm⁻¹, 1.9 km/s, 5.0 ps, 2.6%; branch 1 at q = (1/3, 0, −1/5), ×2, 18 cm⁻¹, 1.8 km/s, 9.2 ps, 2.2%; branch 3 at q = (0, 1/7, 0), ×2, 22 cm⁻¹, 2.3 km/s, 4.8 ps, 2.2%. The modes nearest Γ also stand for the longer waves that the mesh misses, so their shares, and those of the lowest frequencies, depend on the mesh. The four-phonon rates are sampled at random, so the lifetime and share of a mode that is scattered mostly that way can be far off.", "It would be 20% higher without four-phonon scattering, the same with one isotope of each element, and the same by relaxation times. Tunnelling between modes gives 63% of it, or 0.42 W/(m K), which is left out of the shares of the heat above. Our own correction for the longest sound waves, which phono3py's mesh samples poorly, gives 5% of the conductivity. In grains of 100 nm, whose walls scatter every phonon, it is 0.66 W/(m K), or 97% as much. That includes 0.42 W/(m K) of tunnelling, which was calculated again with the walls' scattering added to the modes' widths. Of the heat in those grains, tunnelling aside, half is carried below 53 cm⁻¹ and nine tenths below 433, and the lowest three branches carry 42%. Tunnelling isn't calculated again for the mean values without four-phonon scattering and with one isotope of each element, but is held at 0.42 W/(m K).", "By the fitted force constants, the lowest optical mode at Γ is 40 cm⁻¹, with 97% of its kinetic energy on Pb (54% on Pb1 and 43% on Pb2); and the lowest mode of the waves that double the cell, at the zone-boundary point q = (1, 0, 0), is 23 cm⁻¹, moving the atoms mostly along c, with 87% of its kinetic energy on Pb (80% on Pb1) and 12% on O. Under 40 cm⁻¹ the fit can be off by tens of cm⁻¹, and can hide a weak instability. A mode can be low because its atoms are heavy, so these shares needn't show which atom is held most loosely.", "At 300 K its phonons are strongly damped. Heat then also shifts their frequencies, which is left out, and can change the value by a third or more. The widths and the four-phonon share may be too high, and the conductivity too low, since the crystal has stiff bonds, with phonons up to 1105 cm⁻¹, and where such bonds swing, as in a molecular ion, this method can overstate four-phonon scattering.", "A separate calculation of its harmonic spectrum, by frozen waves, found no imaginary mode at its own wavevectors."]}, "run_times": {"this_property": ["Drawing of randomly displaced supercells: 2 s on 4 vCPUs (AMD EPYC).", "r²SCAN+rVV10 single point, 74 runs: from 7 s (78 atoms, 6 k-points) to 77 s (130 atoms, 6 k-points) on 16 vCPUs, summing to 35 min.", "r²SCAN DFPT permittivity and Born charges with their ground state (26 atoms, 30 k-points, further k-points of its own for the field's response): 35 s on 16 vCPUs (Intel Xeon).", "phono3py and FourPhonon, phonon Boltzmann transport with three-phonon scattering and randomly sampled four-phonon processes, after a fit of force constants to given forces (26 atoms, 210 three-phonon q-points): 5.6 min on 16 vCPUs (Intel Xeon).", "Together these used 11 vCPU-hours."]}}